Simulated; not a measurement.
{"material": "amorphous SiO₂/largely crystalline HfO₂ with an oxide layer of 75% Sc and 25% Be", "family": "dipole layers between amorphous silica and largely crystalline hafnia", "design": {"dopant": "Be", "codopant": "Sc", "share": 75}, "added_cations_1e14_per_cm2": {"Be": 1.81, "Sc": 5.44}, "method": "Learned potentials made this structure. NEP89 quenched the two films, and PET-MAD relaxed them, and then, with every mass set to 25 u, melted the middle of the stack at 5000 K, held it at 3200 K for 4.5 ps, cooled it to 1400 K in 9 ps and then to 100 K, and relaxed it. r²SCAN at 500 eV (PAW, Γ point, dipole correction) then relaxed it for up to 12 steps, towards 0.12 eV/Å. Atoms tagged 0 stayed where the potentials put them, and those tagged 2 moved as one body. The undoped stacks' and crystalline oxides' values were calculated beforehand in the DFT code, with the same PAW files. A threshold shift is the vacuum step of a blank, which is the same stack with a layer of HfO₂, less this stack's.", "check_against_measurements": "This method missed its check: for six elements, differences between mean shifts were 0.32 V off, where 0.25 was allowed and predicting no change gives 0.44. That supports a large change's direction, and not its size. The other quantities are unchecked. No measured shift was compared for Be. Measured with Sc alone, in other stacks: −0.05 V for a whole film of its oxide, with fixed charge taken out (Adachi et al., ECS Transactions 11(4), 157, 2007).", "limits": "There is no silicon channel, gate metal or fixed charge, and the layer was put at the interface by hand. The potentials have no explicit long-range electrostatics. PET-MAD's energies favour large dipoles more than r²SCAN's do, so it probably exaggerates differences between layers. The slab's free faces can set its gap. The melt's height is fixed by an assumed volume for each oxide, which the added thickness mostly repeats.", "note": "This is one small glass. Its step scatters from glass to glass by 0.6 to 1.2 V, depending on the layer, so only the mean of many is a prediction. A state's shares are as the DFT code divides it among the atoms, and another division would give other shares.", "zero_of_the_shifts": "The blank only adds HfO₂ to HfO₂, which should shift nothing, yet its vacuum step lies 0.26 ± 0.05 V from that of the stack with no layer, for an unknown cause. So the zero of these shifts is unsure by about that much, and those from the blank were mostly more negative than the measured ones. This layer's mean shift is negative from the blank and positive from the stack with no layer, so the calculation doesn't show which way it moves a threshold.", "threshold_shift_of_all_cells_V": {"mean": -0.103, "standard_error": 0.061, "cells": 128, "mean_from_the_stack_with_no_layer": 0.162}, "r2SCAN": {"vacuum_step_hafnia_less_silica_eV": -2.131, "slab_gap_eV": 3.65, "highest_filled_state_shares": {"O": 0.95, "Si": 0.02, "Hf": 0.01, "Sc": 0.01, "Be": 0.02}, "lowest_empty_state_shares": {"O": 0.47, "Si": 0.01, "Hf": 0.51, "Sc": 0.02, "Be": 0.0}, "threshold_shift_V": 0.207, "largest_force_left_eV_per_angstrom": 0.929, "dopants": {"Be": {"effective_coordination_number": 3.29, "oxygen_bond_angstrom": 1.597, "share_of_its_oxygens_on_Si": 0.57, "share_of_its_oxygens_on_Hf": 0.43}, "Sc": {"effective_coordination_number": 5.16, "oxygen_bond_angstrom": 2.074, "share_of_its_oxygens_on_Si": 0.35, "share_of_its_oxygens_on_Hf": 0.6}}, "Si_O_Si_bridges": 39, "oxygens_on_one_Si": 18, "O_O_bonds": 0}, "structure_from_the_learned_potentials": {"cell_angstrom": [10.5, 10.5, 29.0], "elements": "O O O O O Si O Si O O O O Si O Si O Si O Si O O O O Si O Si Si Si O Si O O O Si O Si Si O Si Si O O Si O O Si O Si O O O O O O O Si Si O O O O Si O O O O O O Si O O Si O O O O Hf O Hf Hf Hf Hf O O O O O O O Hf O O O O O O Hf O Hf Hf O O O O O O Hf O O O O Hf O Hf O O O Hf O Hf O O O O Hf O O O O O Hf Hf Hf O O Hf Hf O O Hf O Hf Hf Hf O Sc Sc Sc O O Sc O Be O Be O O O O O O Sc Sc", "tags": "1110100010101001100111111110100100011111110100100011001110100000010000101121112222212122212111212212111121221121212122222211221222121111121121121111111111111111111", "positions_angstrom": [[4.457, 2.458, 10.39], [2.634, 7.588, 10.082], [4.104, 6.57, 12.121], [7.817, 4.798, 8.265], [8.638, 3.106, 11.062], [1.522, 1.25, 6.514], [5.402, 3.393, 8.008], [4.64, 0.647, 6.645], [6.731, 8.856, 15.036], [2.52, 8.545, 5.694], [4.002, 4.816, 10.011], [1.077, 5.396, 6.994], [5.332, 1.228, 9.743], [9.558, 6.74, 8.226], [8.636, 4.002, 7.108], [9.378, 1.07, 9.547], [3.44, 10.372, 11.237], [3.071, 0.876, 6.4], [10.462, 2.067, 8.867], [3.357, 9.044, 12.155], [9.754, 5.214, 10.179], [7.213, 8.737, 11.756], [2.647, 0.991, 12.003], [8.294, 7.649, 11.361], [0.008, 4.324, 12.529], [0.876, 8.635, 16.457], [6.696, 10.245, 15.88], [1.106, 8.886, 6.411], [6.239, 6.396, 13.743], [4.436, 5.568, 6.013], [0.708, 10.421, 5.951], [0.564, 2.942, 10.138], [4.964, 9.688, 6.011], [10.241, 6.297, 6.806], [1.336, 2.779, 5.908], [6.713, 7.233, 15.079], [2.937, 7.577, 11.666], [8.185, 0.793, 11.992], [4.104, 3.786, 11.267], [8.249, 1.599, 10.606], [1.628, 7.116, 12.515], [7.708, 6.755, 10.133], [2.011, 4.146, 6.541], [6.882, 1.609, 9.78], [1.316, 8.785, 8.038], [4.153, 4.334, 8.492], [2.752, 3.797, 12.19], [5.995, 3.208, 6.483], [0.04, 7.7, 6.028], [4.352, 5.691, 7.633], [0.209, 2.264, 17.903], [2.337, 7.969, 16.74], [7.597, 3.036, 6.378], [9.241, 5.176, 6.139], [2.754, 10.148, 9.764], [10.062, 3.885, 11.015], [4.913, 5.648, 13.175], [9.753, 3.099, 7.849], [8.683, 6.684, 12.708], [5.626, 4.54, 5.618], [3.855, 8.33, 7.933], [4.02, 8.399, 6.303], [4.667, 7.1, 5.567], [5.421, 1.825, 5.879], [1.115, 1.322, 8.059], [5.006, 0.084, 10.841], [2.792, 3.655, 7.894], [5.012, 0.698, 8.229], [2.661, 8.774, 8.955], [3.067, 4.83, 5.499], [5.289, 4.313, 12.291], [8.626, 5.834, 9.194], [8.18, 6.583, 15.462], [7.238, 5.241, 17.74], [2.148, 1.974, 23.5], [9.291, 4.321, 15.996], [3.78, 9.403, 19.506], [8.973, 2.777, 19.668], [7.398, 8.372, 23.073], [2.146, 5.785, 21.978], [0.397, 8.373, 23.076], [0.398, 3.121, 23.075], [7.398, 6.898, 21.685], [4.84, 8.002, 18.734], [0.397, 9.623, 21.491], [9.36, 0.111, 19.7], [0.398, 1.65, 21.685], [5.648, 7.227, 23.499], [0.398, 4.373, 21.493], [10.346, 7.992, 13.281], [9.145, 9.666, 23.446], [9.777, 8.328, 11.315], [3.818, 2.007, 14.613], [1.958, 8.168, 19.37], [9.146, 1.974, 23.499], [5.726, 5.53, 19.866], [3.898, 8.371, 23.076], [7.396, 1.649, 21.685], [5.316, 1.729, 17.943], [5.646, 5.785, 21.977], [7.297, 2.441, 17.883], [1.806, 3.803, 15.019], [2.224, 5.552, 19.868], [10.466, 7.458, 17.334], [2.147, 7.225, 23.501], [5.635, 6.879, 16.187], [5.646, 0.536, 21.975], [9.147, 7.225, 23.501], [5.115, 0.338, 19.396], [7.665, 10.289, 17.166], [3.895, 4.371, 21.494], [0.617, 9.691, 19.379], [7.397, 9.622, 21.489], [9.048, 5.134, 13.936], [3.895, 9.621, 21.492], [5.593, 2.942, 16.026], [2.145, 9.666, 23.449], [2.146, 0.536, 21.976], [0.397, 6.9, 21.686], [9.147, 0.537, 21.974], [5.647, 1.976, 23.5], [5.646, 4.417, 23.451], [0.207, 6.17, 14.387], [2.023, 2.94, 19.885], [7.397, 3.121, 23.076], [3.897, 1.649, 21.686], [0.615, 4.966, 17.762], [3.897, 6.898, 21.689], [7.395, 4.372, 21.492], [2.144, 4.416, 23.452], [7.325, 4.012, 19.425], [9.147, 5.786, 21.976], [5.411, 6.317, 18.021], [9.079, 1.664, 15.999], [0.522, 9.948, 17.384], [1.917, 6.54, 18.108], [3.584, 3.947, 19.44], [9.146, 4.415, 23.449], [2.183, 0.25, 19.805], [8.93, 1.217, 18.061], [5.648, 9.667, 23.448], [0.271, 3.716, 19.422], [9.208, 5.832, 17.326], [3.897, 3.121, 23.077], [5.475, 3.051, 19.524], [7.56, 2.991, 15.752], [0.288, 2.813, 15.97], [1.826, 5.239, 13.508], [6.872, 1.004, 14.793], [0.635, 8.86, 14.919], [2.223, 2.142, 13.439], [0.409, 1.708, 14.202], [5.207, 1.551, 15.15], [3.851, 5.273, 14.355], [8.051, 9.802, 12.391], [3.651, 5.351, 17.707], [5.201, 0.305, 16.367], [3.608, 2.708, 17.69], [8.171, 3.344, 13.91], [9.058, 9.624, 13.584], [9.156, 5.365, 19.436], [3.706, 3.707, 15.782], [9.035, 1.126, 13.932]]}, "structure_after_r2SCAN": {"cell_angstrom": [10.5, 10.5, 29.0], "elements": "O O O O O Si O Si O O O O Si O Si O Si O Si O O O O Si O Si Si Si O Si O O O Si O Si Si O Si Si O O Si O O Si O Si O O O O O O O Si Si O O O O Si O O O O O O Si O O Si O O O O Hf O Hf Hf Hf Hf O O O O O O O Hf O O O O O O Hf O Hf Hf O O O O O O Hf O O O O Hf O Hf O O O Hf O Hf O O O O Hf O O O O O Hf Hf Hf O O Hf Hf O O Hf O Hf Hf Hf O Sc Sc Sc O O Sc O Be O Be O O O O O O Sc Sc", "tags": "1110100010101001100111111110100100011111110100100011001110100000010000101121112222212122212111212212111121221121212122222211221222121111121121121111111111111111111", "positions_angstrom": [[4.374, 2.396, 10.369], [2.613, 7.573, 10.096], [4.026, 6.473, 12.205], [7.817, 4.798, 8.265], [8.604, 3.039, 11.062], [1.522, 1.25, 6.514], [5.402, 3.393, 8.008], [4.64, 0.647, 6.645], [6.576, 8.664, 14.79], [2.52, 8.545, 5.694], [3.99, 4.782, 10.023], [1.077, 5.396, 6.994], [5.302, 1.198, 9.745], [9.558, 6.74, 8.226], [8.636, 4.002, 7.108], [9.368, 1.054, 9.506], [3.457, 10.306, 11.245], [3.071, 0.876, 6.4], [10.462, 2.067, 8.867], [3.392, 8.97, 12.158], [9.724, 5.188, 10.2], [7.124, 8.636, 11.775], [2.557, 0.882, 11.956], [8.187, 7.533, 11.397], [-0.084, 4.232, 12.546], [0.549, 8.654, 16.615], [6.514, 10.04, 15.651], [1.106, 8.886, 6.411], [6.133, 6.101, 13.9], [4.436, 5.568, 6.013], [0.708, 10.421, 5.951], [0.546, 2.918, 10.156], [4.964, 9.688, 6.011], [10.241, 6.297, 6.806], [1.336, 2.779, 5.908], [6.607, 7.086, 15.136], [2.901, 7.521, 11.686], [8.167, 0.658, 11.895], [4.014, 3.711, 11.246], [8.224, 1.542, 10.56], [1.576, 7.078, 12.547], [7.645, 6.684, 10.13], [2.011, 4.146, 6.541], [6.845, 1.61, 9.772], [1.316, 8.785, 8.038], [4.153, 4.334, 8.492], [2.639, 3.732, 12.135], [5.995, 3.208, 6.483], [0.04, 7.7, 6.028], [4.352, 5.691, 7.633], [0.019, 2.064, 17.741], [2.034, 8.427, 17.305], [7.597, 3.036, 6.378], [9.241, 5.176, 6.139], [2.783, 10.129, 9.767], [10.01, 3.84, 11.008], [4.783, 5.481, 13.235], [9.753, 3.099, 7.849], [8.541, 6.566, 12.749], [5.626, 4.54, 5.618], [3.855, 8.33, 7.933], [4.02, 8.399, 6.303], [4.667, 7.1, 5.567], [5.421, 1.825, 5.879], [1.115, 1.322, 8.059], [5.018, 0.063, 10.871], [2.792, 3.655, 7.894], [5.012, 0.698, 8.229], [2.661, 8.774, 8.955], [3.067, 4.83, 5.499], [5.172, 4.178, 12.329], [8.626, 5.834, 9.194], [8.083, 6.483, 15.547], [7.003, 4.768, 17.583], [1.758, 1.436, 23.374], [9.119, 4.155, 15.948], [3.239, 8.956, 19.274], [8.784, 2.41, 19.509], [7.007, 7.833, 22.947], [1.756, 5.247, 21.852], [0.007, 7.834, 22.95], [0.007, 2.583, 22.95], [7.008, 6.36, 21.559], [3.912, 7.18, 18.729], [0.006, 9.085, 21.365], [8.972, -0.327, 19.643], [0.008, 1.112, 21.56], [5.258, 6.688, 23.374], [0.008, 3.835, 21.367], [10.257, 7.87, 13.308], [8.755, 9.127, 23.321], [9.685, 8.177, 11.354], [3.641, 1.826, 14.463], [1.495, 7.534, 19.723], [8.756, 1.436, 23.373], [5.395, 5.008, 19.712], [3.508, 7.833, 22.951], [7.006, 1.111, 21.559], [5.108, 1.244, 17.796], [5.256, 5.247, 21.852], [7.066, 2.004, 17.787], [1.626, 3.645, 14.934], [1.888, 4.964, 19.715], [10.305, 7.365, 17.526], [1.757, 6.687, 23.376], [5.594, 6.883, 16.356], [5.256, -0.002, 21.849], [8.757, 6.686, 23.375], [4.686, -0.242, 19.092], [7.408, 10.023, 16.989], [3.505, 3.833, 21.368], [0.076, 8.989, 19.317], [7.006, 9.084, 21.364], [8.919, 4.992, 13.934], [3.505, 9.083, 21.366], [5.398, 2.697, 15.94], [1.754, 9.128, 23.324], [1.756, -0.002, 21.85], [0.007, 6.361, 21.56], [8.757, -0.002, 21.848], [5.257, 1.437, 23.374], [5.256, 3.879, 23.326], [0.087, 6.04, 14.39], [1.748, 2.428, 19.749], [7.007, 2.583, 22.95], [3.507, 1.111, 21.561], [0.37, 4.837, 17.713], [3.506, 6.36, 21.563], [7.005, 3.834, 21.366], [1.754, 3.878, 23.327], [7.076, 3.519, 19.286], [8.757, 5.247, 21.851], [5.147, 5.859, 17.933], [8.884, 1.481, 15.897], [-0.15, 9.898, 17.392], [1.819, 6.293, 18.176], [3.332, 3.403, 19.299], [8.756, 3.876, 23.323], [1.64, -0.351, 19.664], [8.814, 0.826, 17.929], [5.257, 9.129, 23.323], [0.091, 3.399, 19.278], [8.984, 5.624, 17.355], [3.507, 2.582, 22.951], [5.218, 2.508, 19.442], [7.367, 2.823, 15.746], [0.089, 2.627, 15.854], [1.71, 5.134, 13.492], [6.715, 0.837, 14.629], [0.538, 8.611, 15.052], [2.038, 2.045, 13.323], [0.247, 1.558, 14.102], [5.027, 1.355, 14.999], [3.704, 5.121, 14.403], [8.034, 9.68, 12.335], [3.43, 4.908, 17.534], [4.985, 0.042, 16.089], [3.404, 2.253, 17.548], [8.039, 3.204, 13.889], [9.011, 9.516, 13.568], [8.804, 5.028, 19.406], [3.508, 3.411, 15.718], [8.862, 1.033, 13.854]]}, "run_times": ["melt and quench of 2 cells with the learned potential PET-MAD, 64 runs (163 atoms): 2,626 to 5,977 s each on 4 vCPUs (AMD EPYC, Intel Xeon).", "r²SCAN relaxation, 128 runs (163 atoms): 97 to 1,027 s each on 16 vCPUs (AMD EPYC, Intel Xeon).", "HSE06 single point, 4 runs (163 atoms): 608 to 987 s each on 16 vCPUs (AMD EPYC, Intel Xeon)."]}